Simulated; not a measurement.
{"formula": "Sc2MgAu4Zn", "space_group": "R-3m", "property": "relaxed structure and formation energy", "method": {"name": "r²SCAN", "program": "our DFT code", "known_error": "On alloys and other crystals with few anions or none in our tests, it missed measured formation enthalpies by 0.05 eV per atom and volumes by 1.5% on average. Its competing phases and elements may have used any of our builds. Put on one zero, their energies agreed within 0.13 meV per atom in nine of ten, but about one magnetic run in fifty ended in another state."}, "notes": ["A learned potential took the relaxation's first steps, and DFT finished it. No distortion of lower symmetry was looked for, except any that an order of spins or orbitals brings, so the crystal may be unstable against one.", "The values with spin–orbit coupling rest on a further run, with no atom moved. All the others leave it out. In our tests on six compounds, our DFT code and VASP differed by 0.01 eV per atom on average in the coupling's effect on the formation energy.", "The hull is built from a list of measured and predicted phases of these elements, in the same method. Most of those were relaxed by a learned potential and then loosely by DFT, which in a few left the potential's cell as it was.", "In our tests the cohesive energies of 22 transition metals missed by 0.4 eV per atom on average, and a compound carries its elements' errors in proportion.", "The states at the Fermi level are averaged over about 0.1 eV.", "A label such as Au1 counts that element's sites, in the structure's order.", "The formation energy is relative to hcp Sc (ferromagnetic in r²SCAN, unlike the real metal; the moments lower that metal by about 40 meV per Sc atom), hcp Mg, fcc Au and hcp Zn.", "Our list of phases has no other structure of this formula, so none was compared."], "structure": {"cell": {"a": 4.655, "c": 22.823}, "sites": [["Sc", "6c", 0, 0, 0.2478], ["Mg", "3a", 0, 0, 0], ["Au", "6c", 0, 0, 0.1242], ["Au", "6c", 0, 0, 0.3745], ["Zn", "3b", 0, 0, 0.5]], "relaxed_in": "r²SCAN", "before_relaxation": {"source": "a calculated one from the Alexandria database", "space_group": "R-3m", "cell": {"a": 4.704, "c": 22.966}, "sites": [["Sc", "6c", 0, 0, 0.2476], ["Mg", "3a", 0, 0, 0], ["Au", "6c", 0, 0, 0.1237], ["Au", "6c", 0, 0, 0.3745], ["Zn", "3b", 0, 0, 0.5]]}}, "values": {"formation_energy_eV_per_atom": -0.707, "energy_above_hull_meV_per_atom": 24, "cohesive_energy_eV_per_atom": 3.82, "band_gap_eV": 0.0, "states_at_fermi_level_per_eV_per_atom": 0.46, "unenhanced_sommerfeld_coefficient_mJ_per_K2_per_mol_of_atoms": 1.09, "density_g_per_cm3": 11.25, "volume_Å3_per_atom": 17.85, "magnetic_order": "none", "formation_energy_with_spin_orbit_eV_per_atom": -0.729, "band_gap_with_spin_orbit_eV": 0.0, "states_at_fermi_level_with_spin_orbit_per_eV_per_atom": 0.45, "dimensions_of_bonding": 3, "is_polar": false, "nearest_neighbours_Å": {"Sc–Au": 2.82, "Mg–Au": 2.83, "Au–Zn": 2.86}, "neighbours": {"Sc": "8 Au at 2.82 to 2.89 Å, 3 Zn at 3.26 Å and 3 Mg at 3.32 Å", "Mg": "8 Au (2 at 2.83 and 6 at 2.85 Å) and 6 Sc at 3.32 Å", "Au1": "4 Sc (1 at 2.82 and 3 at 2.83 Å), 1 Mg at 2.83 Å, 3 Zn at 2.86 Å and 6 Au (3 at 3.29 and 3 at 3.32 Å)", "Au2": "3 Mg at 2.85 Å, 1 Zn at 2.86 Å, 4 Sc (3 at 2.87 and 1 at 2.89 Å) and 6 Au (3 at 3.28 and 3 at 3.29 Å)", "Zn": "8 Au at 2.86 Å and 6 Sc at 3.26 Å"}, "lowest_mixture_of_other_formulas": [{"formula": "ScAu2", "space_group": "I4/mmm", "share_of_atoms": 0.375, "formation_energy_eV_per_atom": -0.874, "structure_is_from": "the Materials Project"}, {"formula": "ScAuZn", "space_group": "P-62m", "share_of_atoms": 0.375, "formation_energy_eV_per_atom": -0.669, "structure_is_from": "OQMD"}, {"formula": "MgAu", "space_group": "Pm-3m", "share_of_atoms": 0.25, "formation_energy_eV_per_atom": -0.61, "structure_is_from": "the Materials Project"}], "energy_above_that_mixture_meV_per_atom": 24}, "notes_on_the_results": {"notes": ["No lower state came from starting with parallel or opposed spins."]}, "run_times": {"relaxation_and_ground_state": ["The learned potential PET-MAD, first guess at the structure, which DFT may not use (8 atoms): 16 s on 4 vCPUs (AMD EPYC).", "Our DFT code, r²SCAN single point, 9 runs: from 7 s (8 atoms, 64 k-points, spin-polarised) to 26 s (16 atoms, 128 k-points, spin-polarised, light settings) on 4 vCPUs (AMD EPYC), summing to 2.1 min.", "Our DFT code, r²SCAN single point, 2 runs (16 atoms, 128 k-points, spin-polarised, light settings): 13 to 17 s each on 16 vCPUs (AMD EPYC).", "Our DFT code, r²SCAN relaxation (8 atoms, 256 k-points, 4 steps): 12 s on 4 vCPUs (AMD EPYC).", "Our DFT code, r²SCAN single point with band energies (8 atoms, 338 k-points, bands at 154 k-points): 33 s on 4 vCPUs (AMD EPYC).", "Our DFT code, r²SCAN single point with density of states (8 atoms, 196 k-points, 1,568-point k-mesh for the density of states): 13 s on 4 vCPUs (AMD EPYC).", "Our DFT code, r²SCAN+SOC single point with density of states (8 atoms, 196 k-points, 1,568-point k-mesh for the density of states): 21 s on 16 vCPUs (AMD EPYC).", "Together these used 27 vCPU-minutes."]}}